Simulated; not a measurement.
{"material": "I4/mmm NbPd₃(112) on P6₃/mmc V₂AlC(0001)", "family": "joints between two conductors", "design": {"substrate": "V2AlC", "film": "NbPd3", "fit": 1}, "method": "One abrupt interface between two stoichiometric slabs in vacuum, at 0 K, with the film strained to the substrate. Indices are on the axes of each space group's standard setting. Each crystal was relaxed beforehand in r²SCAN+rVV10 in VASP. The learned potential PET-MAD ranked its faces and endings, and with D3 chose the arrangement, and but for magnetic metals and some other magnets set the film's thinning and inner displacements and each slab's far face, which DFT holds as they are. r²SCAN+rVV10 in our DFT code (PAW, 480 eV, dipole correction) relaxed up to 6 Å on each side of the interface, and the same atoms of each slab alone, for up to three pairs of endings. The values are those of the pair with the highest work of separation less the cost of its two cuts, which is the potential's less what the bare slabs gain in DFT.", "check_against_measurements": {"summary": "The works were compared with published values for 30 pairs. The 6 pairs of solid elements, whose values rest on estimated surface energies, were 0.27 J/m² off (root mean square), but the 24 of a metal on a carbide, nitride or boride, mostly measured as liquid drops and then raised by 28% (the median by which the solid metals' calculated surface energies exceed their liquids' measured surface tensions), were 1.3 J/m² too high on average, and their differences hardly beat predicting none (1.15 against 1.26 J/m²). The work functions of 41 faces, nearly all of elements, were 0.31 eV off, and 0.11 eV too low on average. Works between other compounds, and the distance, are unchecked. About a fifth of the library was added after this comparison: most of its magnets, ordered alloys and semimetals, every crystal of over 24 atoms, and those with Pr, Nd or a noble gas.", "properties": {"work of separation": {"bar": "missed, with an error in a change of 1.18 J/m², against a bar of 0.45 and 1.44 for predicting no change", "least_change_taken_as_resolved": "1.45 J/m²"}, "contact potential": {"bar": "missed, with an error in a change of 0.41 eV, against a bar of 0.30 and 0.82 for predicting no change", "least_change_taken_as_resolved": "0.45 eV"}}}, "warnings": ["Nothing tests how far the two crystals would react in time, or whether this interface could be grown. Other faces, endings or oxygen contents can give very different values."], "substrate": {"formula": "V2AlC", "space_group": "P6_3/mmc", "lattice_lengths_A": [2.88, 2.88, 13.097], "face": "(0001)", "cells_in_the_ending": 1, "outer_planes_before_relaxing": "V, C at 1.1 Å, V at 2.3 Å", "on_the_relaxed_bare_face": "each element's outermost atom lies at a depth of 0.0 Å for V, 1.0 Å for C and 4.4 Å for Al", "bare_work_function_eV": 4.9}, "film": {"formula": "NbPd3", "space_group": "I4/mmm", "lattice_lengths_A": [3.896, 3.896, 7.995], "face": "(112)", "cells_in_the_ending": 1, "outer_planes_before_relaxing": "NbPd₃, NbPd₃ at 2.3 Å", "on_the_relaxed_bare_face": "each element's outermost atom lies at a depth of 0.0 Å for Pd and 0.2 Å for Nb", "note": "The lattice lengths are the unstrained crystal's, and the bare levels the strained film's.", "bare_work_function_eV": 4.85}, "fit": "1 cell of NbPd₃(112) on 4 of V₂AlC(0001), with [11-1] along [1-100], in 28.7 Å² and 56 atoms; the film is strained by +4.5% and +2.7% in the plane and −2.4% along its normal", "values": {"work_of_separation_J_per_m2": 5.23, "shortest_distance_across_A": 2.71, "contact_potential_eV": -0.06}, "standard_errors": {}, "definitions": {"work_of_separation_J_per_m2": "The energy to part the interface into two relaxed slabs, with the film still strained.", "shortest_distance_across_A": "The shortest distance between an atom of the substrate and one of the film.", "contact_potential_eV": "The film's work function less the substrate's, on the bare faces that join."}, "search": ["the learned potential PET-MAD, with D3's dispersion, relaxed 32 placings of 2 pairs of endings, and has a work of separation of 5.69 J/m² for this one", "V₂AlC ends, before relaxing and in one cell of its face, in V, C at 1.1 Å, V at 2.3 Å", "NbPd₃ ends, before relaxing and in one cell of its face, in NbPd₃, NbPd₃ at 2.3 Å"], "other_endings": ["in the same DFT with V₂AlC ending in Al, V at 2.1 Å, which ranks 0.56 J/m² behind: contact potential +0.60 eV and work of separation 4.71 J/m², with a bare work function of 4.25 eV for V₂AlC and Pd–Al nearest across (its joined cell's furthest atom, of Nb, moved 0.25 Å)"], "bonding": "shortest distance across 2.71 Å (Pd–V, the film's atom first); contacts within 1.17 times their covalent radii and 0.7 Å of both atoms' shortest: Pd–V 31.3 per nm² at 2.71–2.75 Å, Nb–V 10.4 per nm² at 2.78–2.81 Å", "structure": {"cell_A": [[0.0, 4.988, 0.0], [-5.759, 0.0, 0.0], [0.0, 0.0, 38.4]], "symbols": "Al V C V Al V C V Al V C V Al V C V Al V C V Al V C V Al V C V Al V C V Nb Pd Pd Pd Nb Pd Pd Pd Nb Pd Pd Pd Nb Pd Pd Pd Nb Pd Pd Pd Nb Pd Pd Pd", "substrate_atoms": 32, "positions_from_the_learned_potential_A": [[-2.88, 1.67, 7.09], [-1.44, 0.83, 9.29], [-2.88, 0.0, 10.42], [-2.88, 1.67, 11.55], [-1.44, 0.83, 13.7], [-2.88, 1.66, 15.85], [-2.88, 0.0, 16.98], [-1.44, 0.81, 18.08], [-4.32, 4.16, 7.09], [-2.88, 3.33, 9.29], [-4.32, 2.5, 10.42], [-4.32, 4.16, 11.55], [-2.88, 3.33, 13.7], [-4.32, 4.15, 15.86], [-4.32, 2.48, 16.98], [-2.87, 3.33, 18.09], [-5.76, 1.67, 7.09], [-4.32, 0.83, 9.29], [-5.76, 0.0, 10.42], [-5.76, 1.67, 11.55], [-4.32, 0.83, 13.7], [-5.76, 1.66, 15.85], [-5.76, 0.0, 16.98], [-4.32, 0.85, 18.11], [-1.44, 4.16, 7.09], [-5.76, 3.33, 9.29], [-1.44, 2.5, 10.42], [-1.44, 4.16, 11.55], [0.0, 3.33, 13.7], [-1.44, 4.16, 15.85], [-1.44, 2.49, 16.97], [-0.01, 3.32, 18.09], [-4.33, 1.14, 31.1], [-1.45, 1.1, 31.31], [-0.01, 3.5, 31.27], [-2.89, 3.5, 31.27], [-1.45, 2.66, 29.18], [-4.33, 2.72, 29.08], [-2.9, 0.2, 29.08], [-5.76, 0.19, 29.08], [-4.33, 4.31, 26.88], [-1.45, 4.31, 26.88], [-0.02, 1.81, 26.88], [-2.88, 1.81, 26.88], [-1.44, 0.91, 24.7], [-4.33, 0.92, 24.69], [-2.9, 3.41, 24.68], [-5.75, 3.41, 24.68], [-4.33, 2.55, 22.46], [-1.45, 2.49, 22.5], [-5.75, 0.05, 22.49], [-2.9, 0.05, 22.5], [-1.45, 4.13, 20.34], [-4.32, 4.1, 20.26], [-2.88, 1.65, 20.26], [-0.01, 1.66, 20.26]], "relaxed_positions_A": [[-2.88, 1.67, 7.09], [-1.44, 0.83, 9.29], [-2.88, 0.0, 10.42], [-2.88, 1.67, 11.55], [-1.44, 0.83, 13.7], [-2.89, 1.66, 15.85], [-2.88, -0.0, 16.98], [-1.44, 0.82, 18.08], [-4.32, 4.16, 7.09], [-2.88, 3.33, 9.29], [-4.32, 2.5, 10.42], [-4.32, 4.16, 11.55], [-2.88, 3.33, 13.7], [-4.32, 4.16, 15.85], [-4.32, 2.49, 16.99], [-2.87, 3.32, 18.08], [-5.76, 1.67, 7.09], [-4.32, 0.83, 9.29], [-5.76, 0.0, 10.42], [-5.76, 1.67, 11.55], [-4.32, 0.83, 13.7], [-5.75, 1.66, 15.85], [-5.76, -0.0, 16.98], [-4.32, 0.84, 18.12], [-1.44, 4.16, 7.09], [-5.76, 3.33, 9.29], [-1.44, 2.5, 10.42], [-1.44, 4.16, 11.55], [0.0, 3.33, 13.7], [-1.44, 4.16, 15.85], [-1.44, 2.5, 16.97], [-0.01, 3.32, 18.08], [-4.32, 1.13, 31.11], [-1.44, 1.09, 31.32], [-0.01, 3.49, 31.29], [-2.88, 3.49, 31.28], [-1.44, 2.65, 29.19], [-4.32, 2.71, 29.09], [-2.89, 0.19, 29.09], [-5.75, 0.18, 29.09], [-4.32, 4.3, 26.89], [-1.44, 4.3, 26.89], [-0.01, 1.81, 26.89], [-2.87, 1.81, 26.89], [-1.44, 0.93, 24.7], [-4.32, 0.92, 24.71], [-2.89, 3.42, 24.69], [-5.75, 3.42, 24.69], [-4.32, 2.57, 22.49], [-1.44, 2.49, 22.51], [-5.75, 0.07, 22.5], [-2.89, 0.07, 22.5], [-1.44, 4.18, 20.34], [-4.32, 4.13, 20.24], [-2.88, 1.7, 20.25], [-0.0, 1.7, 20.25]], "largest_force_eV_per_A": 0.022}, "run_times": ["structure search with the learned potential PET-MAD and D3 (56 atoms): 98 s on 16 vCPUs (Intel Xeon).", "r²SCAN+rVV10 relaxation of a slab in our DFT code, 5 runs (24 to 56 atoms): 41 to 143 s each on 16 vCPUs (AMD EPYC, Intel Xeon).", "r²SCAN+rVV10 single point of a slab in our DFT code, 5 runs (24 to 56 atoms): 15 to 177 s each on 16 vCPUs (AMD EPYC, Intel Xeon)."]}